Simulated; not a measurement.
{"formula": "Ti3GaH", "space_group": "Pm-3m", "property": "relaxed structure and formation energy", "method": {"name": "r²SCAN", "program": "dft", "known_error": "On compounds other than oxides and halides in our tests, it missed measured formation enthalpies by 0.06 eV per atom and volumes by 1.6% on average. Its competing phases and elements may have used any of our builds. Put on one zero, their energies agreed within 0.13 meV per atom in nine of ten, but about one magnetic run in fifty ended in another state."}, "notes": ["A learned potential took the relaxation's first steps, and DFT finished it. No distortion of lower symmetry was looked for, except any that an order of spins or orbitals brings, so the crystal may be unstable against one.", "The hull is built from a list of measured and predicted phases of these elements, in the same method. Most of those were relaxed by a learned potential and then loosely by DFT, which in a few left the potential's cell as it was.", "In our tests the cohesive energies of 22 transition metals missed by 0.4 eV per atom on average, and a compound carries its elements' errors in proportion.", "The states at the Fermi level are averaged over about 0.1 eV.", "The formation energy leaves out zero-point energy, which matters with so much hydrogen.", "The formation energy is relative to ω-Ti (lower in r²SCAN than its usual form), α-Ga and H₂ molecules.", "Our list of phases has no other structure of this formula, so none was compared."], "structure": {"cell": {"a": 4.032}, "sites": [["Ti", "3c", 0, 0.5, 0.5], ["Ga", "1a", 0, 0, 0], ["H", "1b", 0.5, 0.5, 0.5]], "relaxed_in": "r²SCAN", "before_relaxation": {"source": "a calculated one, made by putting other elements into a structure from the Materials Project or the Crystallography Open Database and relaxing it with the learned potential PET-OMat", "space_group": "Pm-3m", "cell": {"a": 4.047}, "sites": [["Ti", "3c", 0, 0.5, 0.5], ["Ga", "1a", 0, 0, 0], ["H", "1b", 0.5, 0.5, 0.5]]}}, "values": {"formation_energy_eV_per_atom": -0.454, "energy_above_hull_meV_per_atom": 0, "cohesive_energy_eV_per_atom": 4.3, "band_gap_eV": 0.0, "states_at_fermi_level_per_eV_per_atom": 0.77, "unenhanced_sommerfeld_coefficient_mJ_per_K2_per_mol_of_atoms": 1.82, "density_g_per_cm3": 5.43, "volume_Å3_per_atom": 13.11, "magnetic_order": "none", "dimensions_of_bonding": 3, "is_polar": false, "nearest_neighbours_Å": {"Ti–H": 2.02, "Ti–Ga": 2.85}, "neighbours": {"Ti": "2 H at 2.02 Å (180° apart), 8 Ti at 2.85 Å and 4 Ga at 2.85 Å", "Ga": "12 Ti at 2.85 Å [cuboctahedron]", "H": "6 Ti at 2.02 Å [HTi₆ octahedron]"}, "lowest_mixture_of_other_formulas": [{"formula": "Ti6Ga2H", "space_group": "Fm-3m", "share_of_atoms": 0.692, "formation_energy_eV_per_atom": -0.408, "structure_is_from": "Alexandria"}, {"formula": "Ti2GaH", "space_group": "I4/mcm", "share_of_atoms": 0.185, "formation_energy_eV_per_atom": -0.56, "structure_is_from": "our own calculations"}, {"formula": "Ti3H5", "space_group": "C2/m", "share_of_atoms": 0.123, "formation_energy_eV_per_atom": -0.514, "structure_is_by_analogy": true}], "energy_above_that_mixture_meV_per_atom": -5}, "notes_on_the_results": {"notes": ["The relaxed crystal is itself among the listed phases, one from OQMD.", "No lower state came from starting with parallel or opposed spins."]}, "run_times": {"relaxation_and_ground_state": ["The learned potential PET-MAD, first guess at the structure, which DFT may not use (5 atoms): 10 s on 4 vCPUs (AMD EPYC).", "r²SCAN single point, 11 runs: from 2 s (5 atoms, 500 k-points, light settings) to 14 s (10 atoms, 216 k-points, spin-polarised, light settings) on 4 vCPUs, summing to 63 s.", "r²SCAN relaxation (5 atoms, 9×9×9 k-mesh, 5 steps): 6 s on 4 vCPUs (Intel Xeon 6975P-C).", "r²SCAN single point with band energies (5 atoms, 686 k-points, bands at 140 k-points): 4 s on 4 vCPUs (AMD EPYC 9R45).", "Together these used 5.5 vCPU-minutes."]}}